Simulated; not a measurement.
{"formula": "WNi9Sn2", "space_group": "P4/mmm", "property": "electric field gradients and quadrupole couplings", "method": {"name": "r²SCAN", "program": "our DFT code", "known_error": "In our tests on 74 crystals, 83 quadrupole couplings of various elements lay typically 10% from the measured ones, and within 25% four times in five, though small ones can be far off."}, "notes": ["The gradients are for atoms at rest. Vzz is the tensor's principal value of largest size. A coupling is the size of eQVzz/h, for the isotope's tabulated quadrupole moment Q (Stone, IAEA, INDC(NDS)-0833, 2021). A site's number counts its element's sites in the structure's order.", "Spin–orbit coupling is left out, which can move the gradients at and beside W and Sn. In our tests it moved some heavy elements' by next to nothing, and Bi's in Bi₂Se₃ by over half.", "The gradient at Ni1, Ni2, Ni3 and Ni4 is less sure than the known error says. In our repeats of gradients over 0.3 × 10²¹ V/m² that passed our other checks, our DFT code's and VASP's sizes differed by over a quarter at 17 of 48 sites of Ni and 12 of 44 of Ir, against 4% of all others.", "We haven't compared a gradient at W with measurement, so the known error doesn't cover it."], "caution": "Some of these results are doubtful; see the notes after them.", "structure": {"cell": {"a": 3.659, "c": 10.982}, "sites": [["W", "1a", 0, 0, 0], ["Ni", "1c", 0.5, 0.5, 0], ["Ni", "2e", 0, 0.5, 0.5], ["Ni", "2h", 0.5, 0.5, 0.3272], ["Ni", "4i", 0, 0.5, 0.1558], ["Sn", "2g", 0, 0, 0.3328]], "relaxed_in": "r²SCAN", "starting_structure": "a calculated one from the Alexandria database"}, "values": {"sites": {"W": {"Vzz_1e21_V_per_m2": 7.24, "asymmetry": 0.0}, "Ni1": {"Vzz_1e21_V_per_m2": -3.35, "asymmetry": 0.0, "Vzz_axis": "along c", "isotope": "61Ni", "quadrupole_coupling_size_MHz": 13.1, "highest_NQR_line_MHz": 6.57}, "Ni2": {"Vzz_1e21_V_per_m2": -3.65, "asymmetry": 0.43, "Vzz_axis": "at right angles to c", "isotope": "61Ni", "quadrupole_coupling_size_MHz": 14.3, "highest_NQR_line_MHz": 7.37}, "Ni3": {"Vzz_1e21_V_per_m2": -3.73, "asymmetry": 0.0, "Vzz_axis": "along c", "isotope": "61Ni", "quadrupole_coupling_size_MHz": 14.6, "highest_NQR_line_MHz": 7.31}, "Ni4": {"Vzz_1e21_V_per_m2": -3.78, "asymmetry": 0.54, "Vzz_axis": "at right angles to c", "isotope": "61Ni", "quadrupole_coupling_size_MHz": 14.8, "highest_NQR_line_MHz": 7.77}, "Sn": {"Vzz_1e21_V_per_m2": 1.56, "asymmetry": 0.0}}}, "ground_state": {"method": "r²SCAN", "program": "our DFT code", "energy_above_hull_meV_per_atom": 33, "magnetic_order": "none"}, "notes_on_the_results": {"notes": ["By Löwdin's projections, Ni2's d orbitals hold 8.93 electrons, and dxy + dx²−y² − (dxz + dyz)/2 − dz² is −0.03, with z along the axis of Vzz; Ni3's d orbitals hold 8.95 electrons, and dxy + dx²−y² − (dxz + dyz)/2 − dz² is −0.04, with z along the axis of Vzz; Ni4's d orbitals hold 8.85 electrons, and dxy + dx²−y² − (dxz + dyz)/2 − dz² is −0.07, with z along the axis of Vzz. These counts move charge from anions to cations, so they compare only between sites with like neighbours, and to about 0.03 electron. A positive imbalance makes Vzz more positive, but uneven p orbitals, which aren't counted, often outweigh it.", "At W and Sn, a coarser mesh of k-points may change the gradient by up to a quarter, or by 0.04 × 10²¹ V/m² where it is small."]}, "run_times": {"this_property": ["Our DFT code, r²SCAN single point with electric field gradients (12 atoms, 1,152 k-points): 31 s on 16 vCPUs (Intel Xeon).", "Our DFT code, r²SCAN single point with electric field gradients (12 atoms, 588 k-points): 64 s on 4 vCPUs (Intel Xeon).", "Our DFT code, r²SCAN single point (12 atoms, 588 k-points): 73 s on 4 vCPUs (Intel Xeon).", "Together these used 17 vCPU-minutes."]}}